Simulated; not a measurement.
{"material": "amorphous In₃₉Sn₃₅Ga₂₆ oxide", "family": "amorphous oxide semiconductors", "design": {"base": "Ga", "second": "Sn", "second_percent": 35, "third": "In", "third_percent": 39, "fourth": null, "fourth_percent": 0}, "nominal_atomic_percent": {"Ga": 9.72, "In": 14.58, "O": 62.62, "Sn": 13.08}, "method": "The learned potential PET-MAD-S 1.6 cooled 6 melts of about 99 atoms (starting temperature 3400 to 3900 K) at 76 to 85 K/ps, with its pressure corrected to DFT's, to 45% of their starting temperature, and then to 300 K in a few ps. r²SCAN+rVV10 then relaxed each glass's atoms and volume at 0 K. Springs kept the hot anions from pairing. So fast a quench leaves more disorder than a real glass has, and the composition may really crystallise or unmix. VASP then calculated the cells in r²SCAN+rVV10 at one k-point, without spin. A cell counts as relaxed if no force is over 0.15 eV/Å. A learned potential proposes how the ions follow a strain or a field, and directions in which it slides are pinned. That can leave one cell's modulus a fifth too high. The moduli are Voigt's averages, an upper bound. Neighbours are counted within 1.32 times the cation's usual distance to its three nearest anions, and their means are over the cations. The mean bond length averages each kind of bond's median. The formation energy is from the elements' crystals and molecules, whose runs had their own cutoff and k-meshes, with no correction. The electrons' responses are plain r²SCAN's. ε∞ is from our DFT code, by perturbation theory on a 3×3×3 mesh, with the cells as VASP had relaxed them. The ions' part of κ is VASP's, with Born charges from a finite field at one k-point. The spectrum is VASP's, of independent electrons on a 3×3×3 mesh, with the empty bands raised by HSE06's shift. Tauc's line is fitted where α is 30,000 to 200,000 per cm, and no gap is given where it ends well below the cells' lowest transitions. The index is at 633 nm, from our DFT code's ε∞, with that spectrum's dispersion.", "check_against_measurements": {"summary": "Against measurements on dense films and bulk glasses of oxides and oxynitrides, this method's mean error, and its root-mean-square error in a change, were: density 1% low and 5% (45 cases); Young's modulus 18% low and 21% (29 cases); index 1% high and 3% (34 cases); dielectric constant κ 3% low and 37% (76 cases); Tauc gap 13% low and 23% (31 cases, and 1 with no value). Over amorphous materials of all sorts, they were 1% high and 2% for 50 bond lengths, and 1% high and 13% for 53 coordination numbers. No formation energy or thermal conductivity was compared. Those cases had ε∞ from VASP's finite field at one k-point, so the index and κ with our DFT code's ε∞ haven't been compared with measurements.", "properties": {"density": {"bar": "met", "least_change_taken_as_resolved": "12%"}, "Young's modulus": {"bar": "missed, with an error in a change of 21% (23% among films), against a bar of 11% and 64% for predicting no change", "least_change_taken_as_resolved": "26%"}, "refractive index": {"bar": "missed, with an error in a change of 4.1% among films, against a bar of 3.5% and 19% for predicting no change", "least_change_taken_as_resolved": "7%"}, "dielectric constant κ": {"bar": "missed, with an error in a change of 37% (45% among films), against a bar of 15% and 90% for predicting no change", "least_change_taken_as_resolved": "57%"}, "mean bond length": {"bar": "missed, with an error in a change of 2.7% among films, against a bar of 2% and 22% for predicting no change", "least_change_taken_as_resolved": "4%"}, "mean coordination number": {"bar": "missed, with an error in a change of 13% (15% among films), against a bar of 10% and 69% for predicting no change", "least_change_taken_as_resolved": "17%"}}}, "density_g_per_cm3": {"mean": 6.452, "standard_error": 0.028, "cells": 6}, "youngs_modulus_gpa": {"mean": 118.203, "standard_error": 3.355, "cells": 6}, "refractive_index": {"mean": 2.114, "standard_error": 0.004, "cells": 4}, "static_dielectric_constant": {"mean": 14.382, "standard_error": 0.366, "cells": 4}, "mean_coordination": {"mean": 5.505, "standard_error": 0.038, "cells": 6}, "mean_bond_length_angstrom": {"mean": 2.067, "standard_error": 0.003, "cells": 6}, "formation_energy_ev_per_atom": {"mean": -1.826, "standard_error": 0.002, "cells": 6}, "reuss_lower_bound_on_youngs_modulus_gpa": 108.145, "neighbours": {"Ga": {"O": {"number": 4.672, "median_distance_angstrom": 1.902}}, "In": {"O": {"number": 5.767, "median_distance_angstrom": 2.163}}, "O": {"Ga": {"number": 0.728, "median_distance_angstrom": 1.902}, "In": {"number": 1.333, "median_distance_angstrom": 2.163}, "Sn": {"number": 1.223, "median_distance_angstrom": 2.06}}, "Sn": {"O": {"number": 5.833, "median_distance_angstrom": 2.06}}}, "notes_on_the_results": {"remarks": ["HSE06's highest filled and lowest empty levels at Γ, which may be a defect's, lie 2.34, 2.33, 2.36, 2.44 eV apart in the cells. It puts the six levels on each side of the gap 1.12 eV further apart, on average, than r²SCAN does.", "No Tauc gap is given, since the fitted line ends below the cells' lowest transitions.", "The cells' own indices are 2.116, 2.115, 2.122, 2.105, and those cells' mean density is 6.456 g/cm³."]}, "run_times": ["r²SCAN response to a field in our DFT code, 4 runs (99 atoms): 28 to 31 s each on one H100."]}